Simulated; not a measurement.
{"formula": "Cs2PaF7", "space_group": "C2/c", "property": "effective masses", "method": {"name": "r²SCAN without spin–orbit coupling or phonons, as the bare bands' conductivity masses, averaged over each edge's carriers at 300 K", "program": "The DFT code and BoltzTraP2 26.3.1"}, "notes": ["A carrier's mass is the harmonic mean over directions.", "The distance to the next band is the least at one k-point, among the states within 0.1 eV of the edge.", "A density-of-states mass gives the effective density of states at 300 K, and can lie under the conductivity mass where a band isn't parabolic.", "Values are capped at 50 mₑ. A heavier mass is only rough, and the interpolation's noise can make it far too light.", "In reality an actinide's 5f bands are much changed by spin–orbit coupling and by correlation, which are left out, so the figures for any edge that is made of them are only a rough guide.", "Coordinates of k are in the reciprocal axes of the conventional cell.", "The remaining notes are on the crystal's structure and ground state.", "Few compounds of Pa have been made, so a missing competing phase is likelier than usual.", "Where empty 5f levels set the gap, that in r²SCAN can be far narrower than a hybrid functional's, and we haven't tested it against measurement.", "With spin–orbit coupling a gap in r²SCAN is usually too narrow, so it needn't be nearer the real one than the gap without."], "caution": "Some of these results are doubtful; see the notes after them.", "structure": {"cell": {"a": 14.459, "b": 7.305, "c": 8.3, "beta": 122.63}, "sites": [["Cs", "8f", 0.1703, 0.0122, 0.1197], ["Pa", "4e", 0, 0.4693, 0.25], ["F", "4e", 0, 0.1653, 0.25], ["F", "8f", 0.0688, 0.3778, 0.0752], ["F", "8f", 0.1052, 0.3002, 0.7882], ["F", "8f", 0.1626, 0.38, 0.4725]], "relaxed_in": "r²SCAN", "starting_structure": "a measured one from the Crystallography Open Database"}, "values": {"electron_mass_mₑ": "over 50", "electron_masses_by_direction_mₑ": {"along c": 18, "normal to the bc plane": "over 50", "along b": "over 50"}, "electron_density_of_states_mass_mₑ": 30, "effective_density_of_conduction_states_at_300_K_per_cm3": 4.1e+21, "conduction_bottom_at": "zone-boundary point k = (0.5, 0.5, 0)", "distance_to_the_next_conduction_band_eV": 0.0, "hole_mass_mₑ": 6.1, "hole_masses_by_direction_mₑ": {"at 19° from the normal to the ab plane": 3.1, "at 19° from a": 11, "along b": 13}, "hole_density_of_states_mass_mₑ": 5.4, "effective_density_of_valence_states_at_300_K_per_cm3": 3.2e+20, "valence_top_at": "Γ", "distance_to_the_next_valence_band_eV": 0.01}, "ground_state": {"method": "r²SCAN", "program": "dft", "energy_above_hull_meV_per_atom": 0, "magnetic_order": "none"}, "notes_on_the_results": {"notes": ["The conduction band comes within 0.02 eV of its bottom at Γ too.", "Electrons, whose edge lies at the zone-boundary point k = (0.5, 0.5, 0): 17.5 mₑ along c, 1700 normal to the bc plane and over 3700 along b, with a harmonic mean of 52. Their band comes within 0.02 eV of that edge at Γ, where the gap counts as direct. Their density-of-states mass, with all bands and valleys, is 29.8 mₑ. At the edge's own wavevector, the next band lies 0.09 eV higher. Among the states within 0.1 eV of the edge, that vertical distance falls to zero."], "on_the_method": {"known_error": "We have no test on bands as narrow as its electrons' and holes', whose masses depend strongly on the functional, and whose real carriers often hop as small polarons."}}, "run_times": {"this_property": ["r²SCAN single point with band energies, 4 runs (20 atoms, 30 k-points): from 10 s (bands at 46 k-points) to 49 s (bands at 320 k-points) on 16 vCPUs (AMD EPYC), summing to 2.2 min.", "r²SCAN single point with band energies, 2 runs (20 atoms, 30 k-points): 17 s (bands at 5 k-points) and 17 s (bands at 1 k-point) on 4 vCPUs (AMD EPYC).", "BoltzTraP2, band interpolation and Boltzmann transport (20 atoms, 20 bands, 288 irreducible k-points): 7 s on 4 vCPUs (AMD EPYC).", "Together these used 37 vCPU-minutes."]}}